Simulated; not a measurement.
{"series": "Exchange of hydroxide, oxide or water for C₃H₄O₄, to give Sb(III) with 1 × malonate, at a net charge of q", "what_changes": "the net charge q, by protons", "about": "These values are gathered from the members' own records, and the series may have further members that aren't given here. A pair of members is compared in the methods that have both. The methods disagree on it if two put it in opposite orders, each by more than any stated margin, and it's otherwise too close to tell if one is within that margin. Signs are counted likewise. A percentage is null where the mean size is within the margin. Agreement between methods doesn't show that they're right.", "quantities": [{"quantity": "log₁₀ K of exchange, with 12 outer waters", "methods_and_checks": ["Single points in def2-TZVPD and SMD water, with any CCSD(T) in a local approximation (DLPNO) and near its basis limit, on B3LYP-D4's structures and vibrations of the lowest forms that a learned potential proposed, at 25 °C. Any CCSD(T) has ωB97M-V's outer waters. All methods share their arrangements, which scatter by about 6 kJ/mol a solute, so small differences between members may be chance. We found too few measured constants of this sort to check it. As a rough guide, this is the check of our binding constants. Against 553 binding constants that were measured, or follow from measured constants, ωB97M-V's values with 12 outer waters were 2.5 powers of ten off on average (50% of their mean size), with a mean error of +1.8."], "members": [{"member": "q = 0", "note": "[Sb(OH)₃] + C₃H₄O₄ ⇌ [Sb(C₃H₂O₄)(OH)(H₂O)₂].", "ωB97M-V": 3.0, "PBE0-D3(BJ)": 1.5, "r²SCAN-D4": 1.6}, {"member": "q = −1", "note": "[Sb(OH)₄]⁻ + C₃H₄O₄ ⇌ [Sb(C₃H₂O₄)(OH)₂(H₂O)]⁻ + H₂O.", "ωB97M-V": 9.6, "PBE0-D3(BJ)": 8.1, "r²SCAN-D4": 6.5, "CCSD(T)": 9.4}], "agreement": {"margin": 0.5, "all methods": {"on_each_member's_sign": {"agree": 2, "disagree": 0}, "on_each_pair's_order": {"agree": 1, "disagree": 0}}, "PBE0-D3(BJ) against ωB97M-V": {"on_each_member's_sign": {"agree": 2, "disagree": 0}, "on_each_pair's_order": {"agree": 1, "disagree": 0}, "mean_difference": -1.5, "mean_absolute_difference_as_percent_of_the_mean_size": 23.8, "mean_absolute_difference_in_changes_between_members_as_percent_of_their_mean_size": 0.0}, "r²SCAN-D4 against ωB97M-V": {"on_each_member's_sign": {"agree": 2, "disagree": 0}, "on_each_pair's_order": {"agree": 1, "disagree": 0}, "mean_difference": -2.25, "mean_absolute_difference_as_percent_of_the_mean_size": 35.7, "mean_absolute_difference_in_changes_between_members_as_percent_of_their_mean_size": 25.8}}}, {"quantity": "log₁₀ K of exchange, with no outer waters", "methods_and_checks": ["Single points in def2-TZVPD and SMD water, with any CCSD(T) in a local approximation (DLPNO) and near its basis limit, on B3LYP-D4's structures and vibrations of the lowest forms that a learned potential proposed, at 25 °C. Each species' form was chosen by ωB97M-V, allowing for outer waters, and so needn't be its lowest without them, or in another method. We found too few measured constants of this sort to check it. As a rough guide, this is the check of our binding constants. Against 553 binding constants that were measured, or follow from measured constants, ωB97M-V's values with no outer waters were 9.3 powers of ten off on average (185% of their mean size), with a mean error of +9.3."], "members": [{"member": "q = 0", "note": "[Sb(OH)₃] + C₃H₄O₄ ⇌ [Sb(C₃H₂O₄)(OH)(H₂O)] + H₂O.", "ωB97M-V": 0.3, "PBE0-D3(BJ)": 0.7, "r²SCAN-D4": 0.5, "LC-ωPBE-D3(BJ)": 0.5, "CCSD(T)": -0.7}, {"member": "q = −1", "note": "[Sb(OH)₄]⁻ + C₃H₄O₄ ⇌ [Sb(C₃H₂O₄)(OH)₂(H₂O)]⁻ + H₂O.", "ωB97M-V": 10.5, "PBE0-D3(BJ)": 11.1, "r²SCAN-D4": 10.7, "LC-ωPBE-D3(BJ)": 10.7, "CCSD(T)": 10.3}], "agreement": {"margin": 0.5, "all methods": {"on_each_member's_sign": {"agree": 1, "disagree": 1}, "on_each_pair's_order": {"agree": 1, "disagree": 0}}, "PBE0-D3(BJ) against ωB97M-V": {"on_each_member's_sign": {"agree": 1, "disagree": 0, "too_close_to_tell": 1}, "on_each_pair's_order": {"agree": 1, "disagree": 0}, "mean_difference": 0.5, "mean_absolute_difference_as_percent_of_the_mean_size": 9.3, "mean_absolute_difference_in_changes_between_members_as_percent_of_their_mean_size": 2.0}, "r²SCAN-D4 against ωB97M-V": {"on_each_member's_sign": {"agree": 1, "disagree": 0, "too_close_to_tell": 1}, "on_each_pair's_order": {"agree": 1, "disagree": 0}, "mean_difference": 0.2, "mean_absolute_difference_as_percent_of_the_mean_size": 3.7, "mean_absolute_difference_in_changes_between_members_as_percent_of_their_mean_size": 0.0}, "LC-ωPBE-D3(BJ) against ωB97M-V": {"on_each_member's_sign": {"agree": 1, "disagree": 0, "too_close_to_tell": 1}, "on_each_pair's_order": {"agree": 1, "disagree": 0}, "mean_difference": 0.2, "mean_absolute_difference_as_percent_of_the_mean_size": 3.7, "mean_absolute_difference_in_changes_between_members_as_percent_of_their_mean_size": 0.0}, "CCSD(T) against ωB97M-V": {"on_each_member's_sign": {"agree": 1, "disagree": 0, "too_close_to_tell": 1}, "on_each_pair's_order": {"agree": 1, "disagree": 0}, "mean_difference": -0.6, "mean_absolute_difference_as_percent_of_the_mean_size": 11.1, "mean_absolute_difference_in_changes_between_members_as_percent_of_their_mean_size": 7.8}}}, {"quantity": "the product's shortest bond from the centre to that ligand, in Å", "methods_and_checks": ["B3LYP-D4 in C-PCM water, with no outer waters. Each species' form was chosen by ωB97M-V, allowing for outer waters, and so needn't be its lowest without them, or in another method."], "members": [{"member": "q = 0", "note": "In [Sb(C₃H₂O₄)(OH)(H₂O)].", "B3LYP-D4": 2.084}, {"member": "q = −1", "note": "In [Sb(C₃H₂O₄)(OH)₂(H₂O)]⁻.", "B3LYP-D4": 2.12}]}]}